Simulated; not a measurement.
{"formula": "BaAgCrSe3", "space_group": "P2_1/m", "property": "band gap and magnetic moments under pressure", "method": {"name": "r²SCAN, from cells of slightly less and more volume with the shape and atoms relaxed, at 0 K", "program": "dft", "known_error": "In our tests of r²SCAN on nine mostly stiff crystals without moments, the gap's dE/d ln V was on average 1.0 eV from the measured one and its dE/dP 7 meV per GPa, though a soft crystal's error per GPa can be many times that, and those tests say nothing of a magnet's slopes."}, "notes": ["The remaining notes are on the crystal's structure and ground state.", "r²SCAN can choose the wrong magnetic order, or give one to a crystal that really has none."], "caution": "The crystal's structure or ground state is in some doubt; see the notes after the results.", "values": {"gap_slope_with_pressure_meV_per_GPa": 23.4, "gap_slope_with_log_volume_eV": -1.18, "least_direct_gap_slope_with_log_volume_eV": -1.18, "log_moment_slope_with_log_volume": 0.37, "hydrostatic_bulk_modulus_GPa": 50.5}, "structure": {"cell": {"a": 7.901, "b": 4.066, "c": 9.537, "beta": 108.36}, "sites": [["Ag", "2e", 0.0837, 0.25, 0.0969], ["Ba", "2e", 0.2321, 0.25, 0.7718], ["Cr", "2e", 0.672, 0.25, 0.6456], ["Se", "2e", 0.1173, 0.25, 0.3773], ["Se", "2e", 0.5412, 0.25, 0.3702], ["Se", "2e", 0.7127, 0.25, 0.9387]], "relaxed_in": "r²SCAN", "starting_structure": "a calculated one from the Open Quantum Materials Database"}, "ground_state": {"method": "r²SCAN", "program": "dft", "energy_above_hull_meV_per_atom": 52, "band_gap_eV": 0.7, "magnetic_order": "antiferromagnetic", "kind_of_order_is_decided_in_this_method": false}, "notes_on_the_results": {"notes": ["With 2% less and more volume (steps of 0.02 in ln V), and the shape and atoms relaxed, in the same magnetic order, the pressure changes by +1.06 and −0.96 GPa, which is a bulk modulus of 50.5 GPa. Each 1% of volume changes a by 0.49%, b by 0.27% and c by 0.24%, and the angles too.", "The r²SCAN gap changes by +23 meV when squeezed and by −24 meV when stretched, so dE/d ln V is −1.18 eV and dE/dP is 23.4 meV per GPa.", "The gap stays direct, so the least direct gap has nearly the same slope.", "The integral of the spin density's size, which is 0.64 μB per atom, changes by −0.72% when squeezed and by +0.75% when stretched, so d ln m/d ln V is 0.37.", "The remaining notes are on the crystal's structure and ground state.", "The magnetic order is undecided, since the lowest states are too close to rank with confidence.", "The gap depends on the order: in r²SCAN and on the same k-points, another state, with a net moment of 3.0 μB per formula unit, has a gap that is 0.11 eV narrower.", "Without a U, the gap in r²SCAN of a compound with moments on an open d shell can be several times too narrow."]}, "run_times": {"this_property": ["r²SCAN relaxation in a fixed cell, 9 runs (24 atoms, 72 k-points, spin-polarised): from 31 s (1 step) to 90 s (5 steps) on 16 vCPUs (AMD EPYC), summing to 9.3 min.", "r²SCAN single point with band energies, 3 runs (24 atoms, 72 k-points, bands at 42 k-points, spin-polarised): 50 to 70 s each on 16 vCPUs (AMD EPYC), summing to 3.1 min.", "Together these used 3.3 vCPU-hours."]}}